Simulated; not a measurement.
{"formula": "Pd8AuAs2", "space_group": "C2/m", "property": "plasma frequency and Fermi velocity", "method": {"name": "r²SCAN", "program": "The DFT code and BoltzTraP2 26.3.1", "known_error": "In our tests on 28 metals, its plasma frequencies missed the measured ones by 13% in the median and were mostly too high, most of all in the magnets Fe and FeSn, at 1.7 and 2.6 times the measured."}, "notes": ["BoltzTraP2 interpolated the bands from 2575 irreducible k-points. The sums over the Fermi surface are at 300 K, without spin–orbit coupling. The plasma frequency is Drude's, unscreened. All electrons are taken to have one mean free path λ, which isn't calculated. Correlations that make electrons heavier are left out."], "values": {"plasma_frequency_eV": 3.8, "rms_fermi_velocity_1e5_m_per_s": 4.61, "resistivity_times_mean_free_path_1e-16_ohm_m2": 16.9, "lowest_plasma_frequency_eV": 3.67, "highest_plasma_frequency_eV": 4.01, "resistivity_times_mean_free_path_along_best_axis_1e-16_ohm_m2": 15.0, "resistivity_times_mean_free_path_along_worst_axis_1e-16_ohm_m2": 18.1}, "structure": {"cell": {"a": 7.406, "b": 11.062, "c": 4.476, "beta": 106.47}, "sites": [["Pd", "4g", 0, 0.2438, 0], ["Pd", "4i", 0.3825, 0, 0.1786], ["Pd", "8j", 0.1958, 0.1253, 0.5932], ["Au", "2a", 0, 0, 0], ["As", "4h", 0, 0.3222, 0.5]], "relaxed_in": "r²SCAN", "starting_structure": "a calculated one from the Alexandria database"}, "ground_state": {"method": "r²SCAN", "program": "dft", "energy_above_hull_meV_per_atom": 37, "magnetic_order": "none"}, "notes_on_the_results": {"notes": ["The plasma frequency is 4.01 eV at 12° from c, 3.70 at 12° from the normal to the bc plane and 3.67 along b, with a root mean square of 3.80. On their own k-mesh, these sums have 0.42 states per eV and atom at the Fermi level.", "The resistivity times λ is 15.0 × 10⁻¹⁶ Ω m² at 7° from c, 18.0 along b and 18.1 at 7° from the normal to the bc plane, with a harmonic mean of 16.9."]}, "run_times": {"this_property": ["r²SCAN single point with band energies, 10 runs (11 atoms, 288 k-points): from 18 s (bands at 320 k-points) to 50 s (bands at 504 k-points) on 16 vCPUs, summing to 4.7 min.", "BoltzTraP2, band interpolation and Boltzmann transport, 4 runs (11 atoms, 5 bands): from 3 s (128 irreducible k-points) to 27 s (2,575 irreducible k-points) on 4 vCPUs (AMD EPYC), summing to 38 s.", "Together these used 77 vCPU-minutes."]}}